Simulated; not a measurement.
{"property": "capture of carriers at a defect's level", "host": "α-quartz SiO₂", "formula": "SiO2", "space_group": "P3_221", "defect": "C on a site of O next to Sn on a site of Si", "symbol": "C_O–Sn_Si", "level": "(+2/+1)", "series": ["Capture at the levels of C_O–Sn_Si in α-quartz SiO₂", "Capture at the (+2/+1) level of C_O in α-quartz SiO₂, alone and with a neighbouring defect", "Capture at the (+2/+1) level of Sn_Si in α-quartz SiO₂, alone and with a neighbouring defect"], "method": "Every value is calculated by DFT, and not measured, in our plane-wave PAW DFT code. Each is under its method's name: the screened hybrid HSE06; DD-r²SCAN, which is r²SCAN with a share of 1/ε∞ = 0.417 of unscreened exact exchange; the middle-range hybrid HISS; or plain r²SCAN, whose gap is too narrow. The cell has 144 sites, on r²SCAN's lattice, with one mean-value k-point and smooth cutoffs centred on 510 eV (HSE06 and HISS) and 540 eV (DD-r²SCAN and r²SCAN). Each charge's start came from a search of many sites, shapes and spins in r²SCAN and HSE06, on an earlier build. HSE06 relaxed those starts. To find two states that a downhill path joins, one charge's structure is then given the other charge and relaxed. Each method relaxed both states at those spins, and followed each along the line through the minima, with closed shells kept unpolarised. Lower electronic states were searched for at both minima's structures, and not at the other points. The points take a looser SCF tolerance than the default, which moved a test's energy by under 0.2 meV. Where the carrier leaves its orbital on the defect, the difference of the two curves is extended as a straight line. Levels have Kumagai and Oba's correction (Phys. Rev. B 89, 195205), and count from that method's own band edges. The ions beyond the cell are added, as a second vibration that a point charge displaces, to the relaxation energies, Huang–Rhys factors, light, barriers and cross-sections. Cross-sections follow Alkauskas, Yan and Van de Walle (Phys. Rev. B 90, 075202), on each method's anharmonic curves. All take HSE06's electron–phonon coupling with the bands within 26 meV of the edge, uncorrected for the cell's charge, and a point charge's Sommerfeld factor at HSE06's harmonic mean mass. That analysis is by our own code. There is no spin–orbit coupling, dispersion term, vibrational entropy or narrowing of the gap by vibrations.", "lab_check": {"result": "This kind missed most of the marks that were set before it was compared with measurements. Only its levels passed. The figures are HSE06's, mostly for Si, Ge and GaN, and no gate oxide or silicon nitride was checked.", "levels": "Passed in HSE06 and DD-r²SCAN, and missed in the other two. 55 of 57 were found, and missed by 0.13 eV on average (10% of the gap), and by up to 0.67. DD-r²SCAN's missed by 0.13, HISS's by 0.18 and r²SCAN's by 0.28. Differences within a host missed by 0.14 eV, which is 90% of their mean size, though those over 0.2 eV had the right sign in 93% of pairs. The only three in oxides (Ga₂O₃ and ZnO) were all about 0.4 eV too shallow (34 to 71% of their depth). HSE06's gaps of GaN and AlN are 8% too narrow, and the other hybrids' 5 to 16% too wide. Oxides' gaps may be further off.", "relaxation_energies": "Missed. 20 were too large by 0.17 eV on average (53% of the measured mean), as an offset and not a factor, and the other hybrids' were larger still. In GaN about 0.07 eV of that comes from how the measured ones are defined. Changes within a host were good to 28%, and those over 0.1 eV had the right sign in 96% of pairs. Ten phonon energies were 37% too low, largely as they leave out the ions beyond the cell.", "light": "Missed. All 16 energies were too low, by 0.45 eV on average (17%; DD-r²SCAN's missed by 12% and HISS's by 11%) and by up to 1.3 in ZnO, though changes over 0.2 eV within a host all had the right sign. Ten widths in GaN were within 11% on average, but their order was unreliable.", "cross_sections": "Missed badly. 30 of 44 got a value. The 16 that release under three times their relaxation energy were off by a median factor of 10, and by up to 10⁵. The other 14 were off by a median factor of about 6,000, and by up to 10¹⁰ or more, nearly all too low, as were all 7 at attractive centres.", "barriers": "Missed. The cross-sections' own had a value for only 11, which missed by 0.02 eV on average, or as much as their size. Of the 16 classical barriers on the curves, 8 were under 0.1 eV, and the rest were 0.12 to 2.3 eV. So a high barrier or a small cross-section here doesn't show that the real capture is slow."}, "known_error": "A random sample, of 69 levels of 25 defects, was repeated in HSE06 in a cell about twice as large, at one k-point. In gaps over 2 eV the levels moved by 0.3% of the gap on average, the relaxation energies by 1.5% of their mean and the barriers by 5% of theirs. In narrower gaps those were 1.3%, 7% and 27%, the last mostly in a few cases. Cross-sections typically moved under twofold, but at worst by over 10⁵ (in Ge). By the later, fuller set of those repeats, about one in nine distances between the minima, and one in seven Huang–Rhys factors, moved by 10% or more. Searching 26 crossings in all coordinates changed their barriers by about 20% of their mean, and lowered 5 by over 0.1 eV. In a small cell, VASP's HSE06 repeated 172 sums of the two relaxation energies to 0.3% of their mean in the wider gaps, and to 0.5% in the narrower. In one more it ended in another electronic state, and was 55% higher. A barrier that rests on an extended curve is rough. Searching 61 defects again, with three times the random moves, found a lower state at 7 of their 183 stable charges (4%).", "definitions": "Q is the mass-weighted distance along the straight line from the higher charge's minimum (x = 0) to the lower's (x = 1). A charge's relaxation energy is its energy at the other's structure above its own minimum. Its phonon energy is from the cell's curvature along Q about that minimum, and its Huang–Rhys factor counts the phonons in its relaxation. A barrier on the curves is the least classical energy at which the two states meet, with the carrier at its band's edge. Tunnelling or a crossing off the line can make a real activation energy far lower, and a repulsive centre's field adds to it. Marcus's is (released − λ)²/4λ, for the mean relaxation energy λ, where the two are within twofold. A capture is inverted if it releases more than the final charge's relaxation energy. Light's energies are vertical ones, between the level and that band's edge. They're given where they lie in the gap and both charges keep the carrier on the defect, and don't show that it glows. A width is at half height, for a Gaussian. It takes one vibration along the line for all those in the cell, and so is narrower than they would give wherever soft and stiff ones both take part. A cross-section is for direct capture by many phonons alone, into one final structure, and is the coefficient over √(3kT/m), with the density-of-states mass. It leaves out capture through excited or hydrogen-like states, other vibrations, Auger capture and light, so a real one can be far larger. The carrier is taken to be in its band, though many oxides trap holes by themselves. A host's atom between the sites, with an empty site beside it, has sometimes just swung aside by about 1 Å, with its bonds whole. A small v is a vacancy.", "notes_with_values_in_HSE06_unless_they_name_another_method": ["Some of these results are doubtful; see the notes after them."], "band_gap_eV": {"HSE06": 7.82, "DD-r²SCAN": 10.58, "HISS": 8.97, "r²SCAN": 6.61}, "level_above_valence_band_eV": {"HSE06": 3.15, "DD-r²SCAN": 4.62, "HISS": 3.72, "r²SCAN": 2.21}, "distance_between_the_minima_u½Å": {"HSE06": 4.42, "DD-r²SCAN": 4.96, "HISS": 5.02, "r²SCAN": 4.03}, "longest_move_of_an_atom_Å": {"HSE06": 0.31, "DD-r²SCAN": 0.36, "HISS": 0.36, "r²SCAN": 0.29}, "part_of_each_relaxation_energy_from_ions_beyond_the_cell_eV": 0.33, "states": [{"charge": 2, "net_spin_μB": 0, "structure_in_HSE06": "One O lies between the sites, with 1 C at 1.30 Å, 1 Si at 1.79 Å and 1 O at 2.22 Å. One C lies 0.85 Å from a 2-fold site of O, with 2 O at 1.27 to 1.30 Å and 1 Si at 2.09 Å. One Sn lies between the sites, with 2 O at 1.98 to 2.37 Å. A 4-fold site of Si is empty, 1.52 Å from the O, 1.19 Å from the C and 2.06 Å from the Sn. A 2-fold site of O is empty, 1.31 Å from the O, 2.21 Å from the C and 1.67 Å from the Sn. The two empty sites are 1.61 Å apart.", "relaxation_energy_eV": {"HSE06": 1.8, "DD-r²SCAN": 2.03, "HISS": 1.94, "r²SCAN": 1.69}, "phonon_energy_meV": {"HSE06": 24, "DD-r²SCAN": 24, "HISS": 23, "r²SCAN": 26}, "Huang_Rhys_factor": {"HSE06": 63.0, "DD-r²SCAN": 75.0, "HISS": 74.0, "r²SCAN": 55.0}}, {"charge": 1, "net_spin_μB": 1, "structure_in_HSE06": "One O lies between the sites, with 1 C at 1.42 Å, 1 Si at 1.70 Å and 1 Sn at 2.31 Å. One C lies 0.84 Å from a 2-fold site of O, with 2 O at 1.36 to 1.42 Å and 1 Si at 1.98 Å. One Sn lies between the sites, with 2 O at 1.97 to 2.31 Å. A 4-fold site of Si is empty, 1.41 Å from the O, 1.29 Å from the C and 1.83 Å from the Sn. A 2-fold site of O is empty, 1.10 Å from the O, 2.25 Å from the C and 1.66 Å from the Sn. The two empty sites are 1.61 Å apart.", "relaxation_energy_eV": {"HSE06": 1.68, "DD-r²SCAN": 1.92, "HISS": 1.83, "r²SCAN": 1.63}, "phonon_energy_meV": {"HSE06": 27, "DD-r²SCAN": 25, "HISS": 24, "r²SCAN": 29}, "Huang_Rhys_factor": {"HSE06": 53.0, "DD-r²SCAN": 65.0, "HISS": 64.0, "r²SCAN": 47.0}}], "electron_capture": {"reaction": "C_O–Sn_Si(+2) + e⁻ → C_O–Sn_Si(+1)", "centre": "attractive", "energy_released_eV": {"HSE06": 4.68, "DD-r²SCAN": 5.96, "HISS": 5.26, "r²SCAN": 4.4}, "barrier_rests_on_an_extended_curve_in": "DD-r²SCAN", "barrier_on_the_curves_eV": {"HSE06": "not found, as too few points count", "DD-r²SCAN": "over 2.5", "HISS": "over 2.5", "r²SCAN": "not found, as too few points count"}, "Marcus's_barrier_eV": {"HSE06": 1.24, "DD-r²SCAN": 2.01, "HISS": 1.51, "r²SCAN": 1.13}, "emitted_light_eV": {"HSE06": 2.99, "DD-r²SCAN": 4.04, "HISS": 3.42, "r²SCAN": 2.78}, "its_width_at_0_K_eV": {"HSE06": 0.59, "DD-r²SCAN": 0.62, "HISS": 0.6, "r²SCAN": 0.6}, "absorbed_light_that_frees_the_carrier_eV": {"HSE06": 6.47, "DD-r²SCAN": 8.0, "HISS": 7.2, "r²SCAN": 6.1}, "doubts_on_the_cross_section": "An attractive centre often captures much faster through its hydrogen-like states.", "direct_multiphonon_cross_section_at_300_K_cm²": {"DD-r²SCAN": "under 1e-24", "HISS": "under 1e-24"}, "in_HSE06": {"coupling_eV_per_u½Å": 0.024, "coupling_taken_at": "C_O–Sn_Si(+1)", "Sommerfeld_factor_at_300_K": 51.0}}, "hole_capture": {"reaction": "C_O–Sn_Si(+1) + h⁺ → C_O–Sn_Si(+2)", "centre": "repulsive", "energy_released_eV": {"HSE06": 3.15, "DD-r²SCAN": 4.62, "HISS": 3.72, "r²SCAN": 2.21}, "barrier_on_the_curves_eV": {"r²SCAN": 0.05}, "Marcus's_barrier_eV": {"HSE06": 0.28, "DD-r²SCAN": 0.88, "HISS": 0.44, "r²SCAN": 0.04}, "emitted_light_eV": {"HSE06": 1.35, "DD-r²SCAN": 2.58, "HISS": 1.78, "r²SCAN": 0.51}, "its_width_at_0_K_eV": {"HSE06": 0.65, "DD-r²SCAN": 0.67, "HISS": 0.65}, "absorbed_light_that_frees_the_carrier_eV": {"HSE06": 4.83, "DD-r²SCAN": 6.54, "HISS": 5.55, "r²SCAN": 3.83}, "no_cross_section": "No usable electron–phonon coupling was obtained."}, "agreement_between_methods": {"the_level_lies": {"in the gap's lower half": "HSE06, DD-r²SCAN, HISS and r²SCAN"}, "the_lower_barrier_on_the_curves_is": {"the hole's": "DD-r²SCAN and HISS"}, "the_electron's_capture_is": {"inverted": "HSE06, DD-r²SCAN, HISS and r²SCAN"}, "the_hole's_capture_is": {"inverted": "HSE06, DD-r²SCAN, HISS and r²SCAN"}, "range_of_λ_among_the_hybrids_as_percent_of_its_mean": 13}, "atoms_in_HSE06": {"orbital_that_takes_the_carrier": "By Löwdin's projections at x = 0.5 and one k-point, which can make like atoms differ, it has 59% on C1 (mostly p), 13% on O2 (mostly p), 8% on O1 (mostly p) and 8% on Sn1 (mostly p), and 0% on the half of the atoms that is furthest from the defect.", "bonds_and_near_distances_that_change_most_Å_from_+2_to_+1": ["O1–Sn1 2.637 → 2.306", "O5–Sn1 2.369 → 2.613", "O1–C1 1.295 → 1.417", "Si2–C1 2.094 → 1.981", "Si3–O2 1.774 → 1.677", "O2–C1 1.273 → 1.361"], "columns": "atom | place at x = 0, in Å from the defect's middle | move to x = 1, in Å | moments at x = 0 and 1, in μB | Bader charges likewise", "nearest_atoms": ["C1 | 1.37 -0.35 0.14 | 0.05 0.04 0.09 | 0.00 0.60 | 1.18 0.50", "Sn1 | -1.68 -0.31 -0.55 | 0.24 -0.05 -0.20 | 0.00 0.03 | 1.54 1.52", "O1 | 0.49 0.34 0.80 | -0.27 -0.08 -0.07 | 0.00 0.08 | -1.43 -1.43", "O2 | 1.76 0.05 -1.00 | -0.13 0.01 -0.06 | 0.00 0.13 | -1.38 -1.43", "Si1 | -0.33 1.80 1.42 | -0.01 -0.09 0.00 | 0.00 0.01 | 3.33 3.34", "O3 | -0.55 -1.86 -1.04 | 0.10 -0.18 0.04 | 0.00 0.01 | -1.50 -1.50", "O4 | -0.85 2.77 0.28 | -0.03 -0.04 0.04 | 0.00 0.00 | -1.68 -1.68", "Si2 | 1.86 -2.17 1.04 | -0.01 0.10 -0.01 | 0.00 0.06 | 3.25 3.24", "O5 | -3.69 -1.21 0.30 | 0.01 0.06 0.04 | 0.00 0.00 | -1.65 -1.67", "Si3 | 1.90 1.46 -2.07 | -0.03 -0.06 0.04 | 0.00 0.02 | 3.34 3.35"]}, "curves_in_HSE06": {"columns": "x | Q in u½Å | the cell's energy in eV above its own minimum, of C_O–Sn_Si(+2) | of C_O–Sn_Si(+1). Brackets mark a point that the curve leaves out, as one charge's electrons are changing their state there or before it, and a dash one that wasn't obtained.", "points": ["-1.42 | -6.26 | 2.608 | (5.562)", "-1.03 | -4.57 | 1.398 | 4.199", "-0.67 | -2.95 | 0.591 | 3.058", "-0.31 | -1.38 | 0.133 | 2.102", "0.00 | 0.00 | 0.000 | 1.352", "0.25 | 1.11 | 0.089 | 0.819", "0.50 | 2.21 | 0.362 | 0.387", "0.75 | 3.32 | 0.823 | 0.101", "1.00 | 4.42 | 1.465 | 0.000", "1.30 | 5.73 | 2.439 | 0.152", "1.59 | 7.02 | 3.570 | 0.604", "1.89 | 8.36 | 4.885 | 1.396", "2.22 | 9.80 | 6.401 | 2.586"]}, "host_crystal": {"primitive_cell_Å": ["4.9192 0.0000 0.0000", "-2.4596 4.2602 0.0000", "0.0000 0.0000 5.4160"], "supercell_matrix": [[-2, 1, 0], [-2, -3, 0], [2, 1, 2]], "nearest_image_Å": 13, "means_over_directions_in_r²SCAN": {"optical_permittivity": 2.4, "static_permittivity": 4.5, "mean_longitudinal_optical_phonon_meV": 124}, "masses_of_one_band_and_valley_in_HSE06": {"electron": {"density_of_states": 0.49, "harmonic_mean": 0.49}, "hole": {"density_of_states": 4.2, "harmonic_mean": 3.0}}}, "notes_on_the_results": {"notes_with_values_in_HSE06_unless_they_name_another_method": ["In C_O–Sn_Si(+2), Sn has left its site.", "The search for starts, in HSE06 or r²SCAN, met a state well under its own lowest C_O–Sn_Si(+2), at this charge or another, in which the host had rearranged further or another defect had formed. That state wasn't taken as a start.", "In C_O–Sn_Si(+1), Sn has left its site.", "C_O–Sn_Si(+1) is never the lowest charge (a negative U), by at least 0.10 eV: +2 and 0 are equal at 3.04 eV from the valence band's edge.", "A level that involves a strongly relaxed state can depend on the cell. "]}, "run_times": ["HSE06 relaxation and search for lower electronic states in our DFT code, 3 runs (144 atoms): 19 to 21 s each on one H100.", "HSE06 in our DFT code: both charges' relaxations, the points of both curves, and the searches for lower electronic states (144 atoms): 132 s on one H100.", "HSE06 relaxation of the perfect supercell, and band edges in the primitive cell, in our DFT code (144 atoms): 15 s on one H200.", "HSE06 electron–phonon couplings with the band edges in our DFT code (144 atoms): 115 s on one H100.", "DD-r²SCAN in our DFT code: both charges' relaxations, the points of both curves, and the searches for lower electronic states (144 atoms): 218 s on one H100.", "DD-r²SCAN relaxation of the perfect supercell, and band edges in the primitive cell, in our DFT code (144 atoms): 14 s on one H200.", "HISS in our DFT code: both charges' relaxations, the points of both curves, and the searches for lower electronic states (144 atoms): 231 s on one H100.", "HISS relaxation of the perfect supercell, and band edges in the primitive cell, in our DFT code (144 atoms): 24 s on one H200.", "r²SCAN in our DFT code: both charges' relaxations, the points of both curves, and the searches for lower electronic states (144 atoms): 587 s on 32 vCPUs (AMD EPYC 9755).", "r²SCAN relaxation of the perfect supercell, and band edges in the primitive cell, in our DFT code (144 atoms): 10 s on 32 vCPUs (AMD EPYC)."]}